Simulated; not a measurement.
{"material": "Fm-3m Th(110) on P3₁12 V₆C₅(0001)", "family": "joints between two conductors", "design": {"substrate": "V6C5", "film": "Th", "fit": 1}, "method": "One abrupt interface between two stoichiometric slabs in vacuum, at 0 K, with the film strained to the substrate. Indices are on the axes of each space group's standard setting. Each crystal was relaxed beforehand in r²SCAN+rVV10 in VASP. The learned potential PET-MAD ranked its faces and endings, and with D3 chose the arrangement, and but for magnetic metals and some other magnets set the film's thinning and inner displacements and each slab's far face, which DFT holds as they are. r²SCAN+rVV10 in our DFT code (PAW, 480 eV, dipole correction) relaxed up to 6 Å on each side of the interface, and the same atoms of each slab alone, for up to three pairs of endings. The values are those of the pair with the highest work of separation less the cost of its two cuts, which is the potential's less what the bare slabs gain in DFT.", "check_against_measurements": {"summary": "The works were compared with published values for 30 pairs. The 6 pairs of solid elements, whose values rest on estimated surface energies, were 0.27 J/m² off (root mean square), but the 24 of a metal on a carbide, nitride or boride, mostly measured as liquid drops and then raised by 28% (the median by which the solid metals' calculated surface energies exceed their liquids' measured surface tensions), were 1.3 J/m² too high on average, and their differences hardly beat predicting none (1.15 against 1.26 J/m²). The work functions of 41 faces, nearly all of elements, were 0.31 eV off, and 0.11 eV too low on average. Works between other compounds, and the distance, are unchecked. About a fifth of the library was added after this comparison: most of its magnets, ordered alloys and semimetals, every crystal of over 24 atoms, and those with Pr, Nd or a noble gas.", "properties": {"work of separation": {"bar": "missed, with an error in a change of 1.18 J/m², against a bar of 0.45 and 1.44 for predicting no change", "least_change_taken_as_resolved": "1.45 J/m²"}, "contact potential": {"bar": "missed, with an error in a change of 0.41 eV, against a bar of 0.30 and 0.82 for predicting no change", "least_change_taken_as_resolved": "0.45 eV"}}}, "warnings": ["Only those faces of V₆C₅ that have small cells were tried, so it may have one of lower energy.", "Nothing tests how far the two crystals would react in time, or whether this interface could be grown. Other faces, endings or oxygen contents can give very different values."], "caution": "Some of these results are doubtful; see the notes after them.", "substrate": {"formula": "V6C5", "space_group": "P3_112", "lattice_lengths_A": [5.075, 5.075, 14.283], "face": "(0001)", "cells_in_the_ending": 1, "outer_planes_before_relaxing": "C, V₃ at 1.2 Å, C₃ at 2.4 Å (the cut goes through a plane of C₂, and leaves it partly filled, with C)", "on_the_relaxed_bare_face": "each element's outermost atom lies at a depth of 0.0 Å for C and 1.1 Å for V", "bare_work_function_eV": 5.49}, "film": {"formula": "Th", "space_group": "Fm-3m", "lattice_lengths_A": [5.022, 5.022, 5.022], "face": "(110)", "cells_in_the_ending": 1, "outer_planes_before_relaxing": "Th, Th at 1.8 Å", "note": "The lattice lengths are the unstrained crystal's, and the bare levels the strained film's.", "bare_work_function_eV": 3.15}, "fit": "5 cells of Th(110) on 4 of V₆C₅(0001), with [001] along [11-20], in 89.2 Å² and 167 atoms; the film is strained by +1.1% and −1.0% in the plane and +0.5% along its normal", "values": {"work_of_separation_J_per_m2": 3.43, "shortest_distance_across_A": 2.52, "contact_potential_eV": -2.34}, "standard_errors": {}, "definitions": {"work_of_separation_J_per_m2": "The energy to part the interface into two relaxed slabs, with the film still strained.", "shortest_distance_across_A": "The shortest distance between an atom of the substrate and one of the film.", "contact_potential_eV": "The film's work function less the substrate's, on the bare faces that join."}, "search": ["the learned potential PET-MAD, with D3's dispersion, relaxed 32 placings, and has a work of separation of 3.78 J/m² for this one", "V₆C₅ ends, before relaxing and in one cell of its face, in C, V₃ at 1.2 Å, C₃ at 2.4 Å (the cut goes through a plane of C₂, and leaves it partly filled, with C)"], "other_endings": [], "bonding": "shortest distance across 2.52 Å (Th–C, the film's atom first); contacts within 1.17 times their covalent radii and 0.7 Å of both atoms' shortest: Th–C 14.6 per nm² at 2.52–3.02 Å, Th–V 7.8 per nm² at 2.57–3.15 Å", "structure": {"cell_A": [[5.075, 0.0, 0.0], [0.0, 17.579, 0.0], [0.0, 0.0, 38.4]], "symbols": "C V V V C C C V V V C C V V V C C C V V V C C V V V C C C V V V C C V V V C C C V V V C C V V V C C C V V V C C V V V C C C V V V C C V V V C C C V V V C C V V V C C C V V V C C V V V C C C V V V C C V V V C C C V V V C C V V V C C C V V V C C V V V C C C V V V C Th Th Th Th Th Th Th Th Th Th Th Th Th Th Th Th Th Th Th Th Th Th Th Th Th Th Th Th Th Th Th Th Th Th Th", "substrate_atoms": 132, "positions_from_the_learned_potential_A": [[1.68, 1.01, 6.62], [3.24, 0.99, 7.72], [3.45, 4.04, 7.71], [0.9, 2.35, 7.82], [0.0, 3.91, 8.81], [2.54, 2.45, 8.82], [5.07, 0.99, 8.82], [4.12, 2.45, 9.98], [1.74, 4.01, 9.98], [1.75, 0.87, 10.06], [3.39, 0.97, 11.21], [3.39, 3.9, 11.21], [2.67, 2.44, 12.42], [5.0, 0.86, 12.43], [5.01, 4.01, 12.51], [4.25, 2.45, 13.6], [1.69, 0.98, 13.6], [1.67, 3.9, 13.6], [0.91, 2.34, 14.69], [3.25, 3.9, 14.76], [3.45, 1.09, 14.78], [2.53, 2.43, 15.95], [0.01, 0.97, 15.96], [1.64, 1.07, 17.18], [1.8, 3.91, 17.1], [4.2, 2.36, 17.16], [0.82, 2.47, 18.3], [3.41, 1.01, 18.3], [3.45, 3.91, 18.27], [0.1, 3.91, 19.43], [5.05, 0.97, 19.46], [2.49, 2.57, 19.29], [1.77, 3.91, 20.73], [4.22, 5.41, 6.62], [0.7, 5.39, 7.72], [0.91, 8.44, 7.71], [3.44, 6.75, 7.82], [2.54, 8.31, 8.81], [5.07, 6.85, 8.82], [2.54, 5.38, 8.82], [1.58, 6.84, 9.98], [4.28, 8.4, 9.98], [4.29, 5.27, 10.06], [0.86, 5.36, 11.21], [0.85, 8.29, 11.21], [0.13, 6.84, 12.42], [2.47, 5.26, 12.43], [2.48, 8.41, 12.51], [1.71, 6.85, 13.6], [4.23, 5.37, 13.6], [4.21, 8.29, 13.6], [3.44, 6.73, 14.69], [0.71, 8.3, 14.76], [0.91, 5.49, 14.78], [0.0, 6.85, 15.96], [2.55, 5.39, 15.95], [4.2, 5.46, 17.15], [4.36, 8.31, 17.18], [1.64, 6.74, 17.19], [3.4, 6.81, 18.3], [0.82, 5.34, 18.31], [0.85, 8.28, 18.4], [2.63, 8.19, 19.39], [2.49, 5.25, 19.3], [5.04, 6.85, 19.45], [4.21, 8.0, 20.82], [1.68, 9.8, 6.62], [3.24, 9.78, 7.72], [3.45, 12.83, 7.71], [0.9, 11.14, 7.82], [0.0, 12.7, 8.81], [2.54, 11.24, 8.82], [5.07, 9.78, 8.82], [4.12, 11.24, 9.98], [1.74, 12.8, 9.98], [1.75, 9.66, 10.06], [3.39, 9.76, 11.21], [3.39, 12.69, 11.21], [2.67, 11.23, 12.42], [5.0, 9.65, 12.43], [5.01, 12.8, 12.51], [4.25, 11.24, 13.6], [1.69, 9.77, 13.6], [1.67, 12.69, 13.6], [0.91, 11.13, 14.69], [3.25, 12.69, 14.76], [3.45, 9.88, 14.78], [2.52, 11.23, 16.01], [0.01, 9.79, 16.0], [1.62, 9.85, 17.26], [1.8, 12.69, 17.2], [4.14, 11.1, 17.29], [0.79, 11.2, 18.4], [3.38, 9.74, 18.45], [3.34, 12.69, 18.43], [0.06, 12.69, 19.38], [5.03, 9.58, 19.62], [2.4, 11.27, 19.53], [1.31, 12.69, 20.93], [4.22, 14.19, 6.62], [0.7, 14.18, 7.72], [0.91, 17.23, 7.71], [3.44, 15.54, 7.82], [2.54, 17.1, 8.81], [5.07, 15.64, 8.82], [2.54, 14.17, 8.82], [1.58, 15.63, 9.98], [4.28, 17.19, 9.98], [4.29, 14.06, 10.06], [0.86, 14.15, 11.21], [0.85, 17.08, 11.21], [0.13, 15.63, 12.42], [2.47, 14.05, 12.43], [2.48, 17.2, 12.51], [1.71, 15.64, 13.6], [4.23, 14.16, 13.6], [4.21, 17.08, 13.6], [3.44, 15.52, 14.69], [0.71, 17.09, 14.76], [0.91, 14.28, 14.78], [5.07, 15.61, 16.0], [2.54, 14.17, 16.01], [4.14, 14.29, 17.28], [4.37, 17.08, 17.19], [1.62, 15.53, 17.27], [3.37, 15.66, 18.45], [0.78, 14.19, 18.41], [0.85, 17.11, 18.41], [2.62, 17.2, 19.38], [2.41, 14.12, 19.53], [5.01, 15.81, 19.64], [4.21, 17.41, 20.81], [3.16, 8.37, 31.78], [0.62, 6.61, 30.2], [3.15, 4.84, 28.47], [0.62, 6.58, 26.82], [3.15, 4.81, 25.1], [0.57, 7.56, 22.89], [3.13, 5.85, 21.79], [3.16, 11.89, 31.78], [0.62, 10.12, 30.2], [3.15, 8.35, 28.47], [0.62, 10.1, 26.82], [3.15, 8.36, 25.15], [0.66, 11.03, 23.19], [2.99, 9.54, 22.08], [3.16, 15.41, 31.78], [0.62, 13.64, 30.2], [3.15, 11.87, 28.47], [0.62, 13.61, 26.82], [3.15, 11.96, 25.23], [0.72, 14.29, 23.29], [3.53, 12.75, 21.91], [3.16, 1.34, 31.78], [0.62, 17.16, 30.2], [3.15, 15.39, 28.47], [0.62, 17.13, 26.82], [3.23, 15.42, 25.24], [0.51, 0.18, 22.98], [2.9, 15.94, 22.06], [3.16, 4.86, 31.78], [0.62, 3.09, 30.2], [3.15, 1.32, 28.47], [0.62, 3.07, 26.82], [3.12, 1.3, 25.14], [0.57, 3.85, 22.94], [3.12, 1.98, 21.8]], "relaxed_positions_A": [[1.68, 1.01, 6.62], [3.24, 0.99, 7.72], [3.45, 4.04, 7.71], [0.9, 2.35, 7.82], [0.0, 3.91, 8.81], [2.54, 2.45, 8.82], [5.07, 0.99, 8.82], [4.12, 2.45, 9.98], [1.74, 4.01, 9.98], [1.75, 0.87, 10.06], [3.39, 0.97, 11.21], [3.39, 3.9, 11.21], [2.67, 2.44, 12.42], [5.0, 0.86, 12.43], [5.01, 4.01, 12.51], [4.25, 2.45, 13.6], [1.69, 0.98, 13.6], [1.67, 3.9, 13.6], [0.91, 2.34, 14.69], [3.25, 3.9, 14.76], [3.45, 1.09, 14.78], [2.53, 2.44, 15.97], [0.0, 0.98, 15.98], [1.61, 1.09, 17.22], [1.79, 3.91, 17.15], [4.17, 2.34, 17.23], [0.79, 2.46, 18.37], [3.38, 0.99, 18.37], [3.41, 3.91, 18.32], [0.07, 3.91, 19.48], [5.01, 0.91, 19.58], [2.46, 2.56, 19.39], [1.62, 3.91, 20.85], [4.22, 5.41, 6.62], [0.7, 5.39, 7.72], [0.91, 8.44, 7.71], [3.44, 6.75, 7.82], [2.54, 8.31, 8.81], [5.07, 6.85, 8.82], [2.54, 5.38, 8.82], [1.58, 6.84, 9.98], [4.28, 8.4, 9.98], [4.29, 5.27, 10.06], [0.86, 5.36, 11.21], [0.85, 8.29, 11.21], [0.13, 6.84, 12.42], [2.47, 5.26, 12.43], [2.48, 8.41, 12.51], [1.71, 6.85, 13.6], [4.23, 5.37, 13.6], [4.21, 8.29, 13.6], [3.44, 6.73, 14.69], [0.71, 8.3, 14.76], [0.91, 5.49, 14.78], [-0.0, 6.85, 15.98], [2.53, 5.38, 15.97], [4.17, 5.48, 17.21], [4.37, 8.29, 17.22], [1.61, 6.72, 17.23], [3.38, 6.83, 18.37], [0.79, 5.36, 18.38], [0.83, 8.28, 18.44], [2.6, 8.26, 19.42], [2.46, 5.26, 19.39], [5.01, 6.91, 19.58], [4.04, 8.19, 20.92], [1.68, 9.8, 6.62], [3.24, 9.78, 7.72], [3.45, 12.83, 7.71], [0.9, 11.14, 7.82], [0.0, 12.7, 8.81], [2.54, 11.24, 8.82], [5.07, 9.78, 8.82], [4.12, 11.24, 9.98], [1.74, 12.8, 9.98], [1.75, 9.66, 10.06], [3.39, 9.76, 11.21], [3.39, 12.69, 11.21], [2.67, 11.23, 12.42], [5.0, 9.65, 12.43], [5.01, 12.8, 12.51], [4.25, 11.24, 13.6], [1.69, 9.77, 13.6], [1.67, 12.69, 13.6], [0.91, 11.13, 14.69], [3.25, 12.69, 14.76], [3.45, 9.88, 14.78], [2.54, 11.22, 15.98], [0.01, 9.75, 15.99], [1.64, 9.83, 17.24], [1.85, 12.7, 17.15], [4.17, 11.08, 17.21], [0.86, 11.18, 18.34], [3.4, 9.74, 18.41], [3.43, 12.7, 18.29], [0.11, 12.7, 19.2], [5.01, 9.68, 19.61], [2.53, 11.33, 19.46], [2.1, 12.7, 20.88], [4.22, 14.19, 6.62], [0.7, 14.18, 7.72], [0.91, 17.23, 7.71], [3.44, 15.54, 7.82], [2.54, 17.1, 8.81], [5.07, 15.64, 8.82], [2.54, 14.17, 8.82], [1.58, 15.63, 9.98], [4.28, 17.19, 9.98], [4.29, 14.06, 10.06], [0.86, 14.15, 11.21], [0.85, 17.08, 11.21], [0.13, 15.63, 12.42], [2.47, 14.05, 12.43], [2.48, 17.2, 12.51], [1.71, 15.64, 13.6], [4.23, 14.16, 13.6], [4.21, 17.08, 13.6], [3.44, 15.52, 14.69], [0.71, 17.09, 14.76], [0.91, 14.28, 14.78], [5.08, 15.65, 15.99], [2.54, 14.19, 15.98], [4.17, 14.32, 17.2], [4.37, 17.1, 17.22], [1.64, 15.57, 17.25], [3.4, 15.66, 18.4], [0.87, 14.22, 18.34], [0.84, 17.11, 18.44], [2.61, 17.14, 19.42], [2.54, 14.06, 19.46], [5.01, 15.72, 19.61], [4.04, 17.21, 20.92], [2.76, 9.22, 32.3], [0.22, 7.45, 30.71], [2.75, 5.68, 28.98], [0.22, 7.42, 27.33], [2.75, 5.67, 25.41], [0.21, 7.66, 23.14], [2.83, 5.96, 21.87], [2.76, 12.73, 32.3], [0.22, 10.96, 30.71], [2.75, 9.2, 28.98], [0.22, 10.94, 27.33], [2.76, 9.06, 25.57], [0.18, 10.77, 24.15], [2.66, 9.98, 22.06], [2.76, 16.25, 32.3], [0.22, 14.48, 30.71], [2.75, 12.71, 28.98], [0.22, 14.45, 27.33], [2.74, 12.69, 25.41], [0.18, 14.62, 24.15], [4.81, 12.69, 21.75], [2.76, 2.18, 32.3], [0.22, 18.0, 30.71], [2.75, 16.23, 28.98], [0.22, 17.97, 27.33], [2.76, 16.33, 25.56], [0.2, 0.15, 23.14], [2.66, 15.41, 22.06], [2.76, 5.7, 32.3], [0.22, 3.93, 30.71], [2.75, 2.16, 28.98], [0.22, 3.91, 27.33], [2.75, 2.15, 25.41], [0.32, 3.91, 23.14], [2.83, 1.86, 21.87]], "largest_force_eV_per_A": 0.065}, "notes_on_the_results": {"warnings": ["The joined cell has rearranged, moving an atom of Th in Th by 2.1 Å, and another search could end elsewhere."]}, "run_times": ["structure search with the learned potential PET-MAD and D3 (167 atoms): 304 s on 16 vCPUs (AMD EPYC).", "r²SCAN+rVV10 relaxation of a slab in our DFT code, 2 runs (35 to 167 atoms): 410 to 3,676 s each on 16 vCPUs (AMD EPYC, Intel Xeon).", "r²SCAN+rVV10 relaxation of a slab in our DFT code, 2 runs (132 to 167 atoms): 227 to 815 s each on 16 vCPUs (AMD EPYC).", "r²SCAN+rVV10 single point of a slab in our DFT code, 2 runs (132 to 167 atoms): 96 to 339 s each on 16 vCPUs (AMD EPYC).", "r²SCAN+rVV10 single point of a slab in our DFT code (35 atoms): 147 s on 16 vCPUs (Intel Xeon)."]}